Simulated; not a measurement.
{"series": "Permittivity and gap: perovskite ATiO₃ with 1 Sr for A and 1 Hf for Ti in 8 formula units, with its cations in a quasi-random order, stress-free", "what_changes": "A", "about": "These values are gathered from the members' own records, and the series may have further members that aren't given here. A pair of members is compared in the methods that have both. The methods disagree on it if two put it in opposite orders, each by more than any stated margin, and it's otherwise too close to tell if one is within that margin. Signs are counted likewise. A percentage is null where the mean size is within the margin. Agreement between methods doesn't show that they're right.", "quantities": [{"quantity": "1000 over the mean static permittivity", "methods_and_checks": [{"for": ["Ba"], "about": "DFT in VASP at 0 K, in small ordered cells, from structures that the learned potential PET-MAD proposed. Each functional has its own relaxations. A ferroelectric cell's permittivity is that of one frozen domain. So a dopant or strain that makes it more polar can lower it here, and yet raise it at room temperature, by bringing the Curie point nearer. No such permittivity has a check against measurements. Of the checks against measurements that bear on such cells, r²SCAN+rVV10 passed 2 and missed 3, as the members' records say. It missed the check of changes with doping and alloying. A doped cell is one arrangement in one shape of cell, either of which can decide the sign of a change."}, {"for": ["Ca"], "about": "DFT in VASP at 0 K, in small ordered cells, from structures that the learned potential PET-MAD proposed. Each functional has its own relaxations. A ferroelectric cell's permittivity is that of one frozen domain. So a dopant or strain that makes it more polar can lower it here, and yet raise it at room temperature, by bringing the Curie point nearer. No such permittivity has a check against measurements. Of the checks against measurements that bear on such cells, r²SCAN+rVV10 passed 2 and missed 3, as the members' records say. It missed the check of changes with doping and alloying. A doped cell is one arrangement in one shape of cell, either of which can decide the sign of a change. Undoped CaTiO₃'s permittivity in r²SCAN+rVV10 is about 290 to 590 along its axes, against a measured 170 at room temperature (quoted by Železný and others)."}], "members": [{"member": "Ba", "note": "By formal charges, its ions' shifts give a polarisation in µC/cm² of 20.4 in r²SCAN+rVV10, 20.9 in PBEsol and 17.5 in the LDA. Its own record lists a doubt.", "r²SCAN+rVV10": 22.9, "PBEsol": 20.7, "LDA": 16.0}, {"member": "Ca", "note": "By formal charges, its ions' shifts give a polarisation in µC/cm² of 10.4 in r²SCAN+rVV10, 11.2 in PBEsol and 5.9 in the LDA. Its own record lists a doubt.", "r²SCAN+rVV10": 4.9, "PBEsol": 6.6, "LDA": 5.0}], "agreement": {"margin": 0.4, "all methods": {"on_each_member's_sign": {"agree": 2, "disagree": 0}, "on_each_pair's_order": {"agree": 1, "disagree": 0}}, "PBEsol against r²SCAN+rVV10": {"on_each_member's_sign": {"agree": 2, "disagree": 0}, "on_each_pair's_order": {"agree": 1, "disagree": 0}, "mean_difference": -0.25, "mean_absolute_difference_as_percent_of_the_mean_size": 14.0, "mean_absolute_difference_in_changes_between_members_as_percent_of_their_mean_size": 21.7}, "LDA against r²SCAN+rVV10": {"on_each_member's_sign": {"agree": 2, "disagree": 0}, "on_each_pair's_order": {"agree": 1, "disagree": 0}, "mean_difference": -3.4, "mean_absolute_difference_as_percent_of_the_mean_size": 25.2, "mean_absolute_difference_in_changes_between_members_as_percent_of_their_mean_size": 38.9}}}, {"quantity": "the permittivity between fields of ±1 MV/cm along the most polarisable axis", "methods_and_checks": ["DFT in VASP at 0 K, in small ordered cells, from structures that the learned potential PET-MAD proposed. Each functional has its own relaxations. Of the checks against measurements that bear on such cells, r²SCAN+rVV10 passed none and missed 1, as the members' records say. A doped cell is one arrangement in one shape of cell, either of which can decide the sign of a change."], "members": [{"member": "Ba", "note": "The field switches it in the LDA. Its own record lists a doubt.", "r²SCAN+rVV10": 45.9, "PBEsol": 51.6, "LDA": 234.0}, {"member": "Ca", "note": "Its own record lists a doubt.", "r²SCAN+rVV10": 160.0, "PBEsol": 173.0, "LDA": 139.0}], "agreement": {"margin": 4.2, "all methods": {"on_each_member's_sign": {"agree": 2, "disagree": 0}, "on_each_pair's_order": {"agree": 0, "disagree": 1}}, "PBEsol against r²SCAN+rVV10": {"on_each_member's_sign": {"agree": 2, "disagree": 0}, "on_each_pair's_order": {"agree": 1, "disagree": 0}, "mean_difference": 9.35, "mean_absolute_difference_as_percent_of_the_mean_size": 9.1, "mean_absolute_difference_in_changes_between_members_as_percent_of_their_mean_size": 6.4}, "LDA against r²SCAN+rVV10": {"on_each_member's_sign": {"agree": 2, "disagree": 0}, "on_each_pair's_order": {"agree": 0, "disagree": 1}, "mean_difference": 83.5, "mean_absolute_difference_as_percent_of_the_mean_size": 101.6, "mean_absolute_difference_in_changes_between_members_as_percent_of_their_mean_size": 183.3}}}, {"quantity": "the gap, in eV", "methods_and_checks": ["DFT in VASP at 0 K, in small ordered cells, from structures that the learned potential PET-MAD proposed. Each functional has its own relaxations, but for the hybrids and any G₀W₀, which are on the r²SCAN+rVV10 structures. Of the checks against measurements that bear on such cells, HSE06 passed 1 and missed none, as the members' records say. A doped cell is one arrangement in one shape of cell, either of which can decide the sign of a change."], "members": [{"member": "Ba", "note": "Its own record lists a doubt.", "r²SCAN+rVV10": 2.83, "PBEsol": 2.42, "LDA": 2.26, "HSE06": 3.96, "dielectric-dependent hybrid": 4.02}, {"member": "Ca", "note": "Its own record lists a doubt.", "r²SCAN+rVV10": 2.82, "PBEsol": 2.47, "LDA": 2.38, "HSE06": 4.0, "dielectric-dependent hybrid": 4.0}], "agreement": {"margin": 0.02, "all methods": {"on_each_member's_sign": {"agree": 2, "disagree": 0}, "on_each_pair's_order": {"agree": 0, "disagree": 0, "too_close_to_tell": 1}}, "PBEsol against r²SCAN+rVV10": {"on_each_member's_sign": {"agree": 2, "disagree": 0}, "on_each_pair's_order": {"agree": 0, "disagree": 0, "too_close_to_tell": 1}, "mean_difference": -0.38, "mean_absolute_difference_as_percent_of_the_mean_size": 13.5, "mean_absolute_difference_in_changes_between_members_as_percent_of_their_mean_size": null}, "LDA against r²SCAN+rVV10": {"on_each_member's_sign": {"agree": 2, "disagree": 0}, "on_each_pair's_order": {"agree": 0, "disagree": 0, "too_close_to_tell": 1}, "mean_difference": -0.505, "mean_absolute_difference_as_percent_of_the_mean_size": 17.9, "mean_absolute_difference_in_changes_between_members_as_percent_of_their_mean_size": null}, "HSE06 against r²SCAN+rVV10": {"on_each_member's_sign": {"agree": 2, "disagree": 0}, "on_each_pair's_order": {"agree": 0, "disagree": 0, "too_close_to_tell": 1}, "mean_difference": 1.16, "mean_absolute_difference_as_percent_of_the_mean_size": 40.9, "mean_absolute_difference_in_changes_between_members_as_percent_of_their_mean_size": null}, "dielectric-dependent hybrid against r²SCAN+rVV10": {"on_each_member's_sign": {"agree": 2, "disagree": 0}, "on_each_pair's_order": {"agree": 0, "disagree": 0, "too_close_to_tell": 1}, "mean_difference": 1.18, "mean_absolute_difference_as_percent_of_the_mean_size": 41.9, "mean_absolute_difference_in_changes_between_members_as_percent_of_their_mean_size": null}}}]}